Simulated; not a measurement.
{"formula": "ThVB4", "space_group": "Cmmm", "property": "orbital make-up of the electronic states", "method": {"name": "r²SCAN, with Löwdin's projections of the states", "program": "our DFT code", "known_error": "In our tests on 61 crystals, our DFT code and VASP agreed within 0.05 eV on a centre and 1 point on a share nine times in ten, but another choice of orbitals often changes a share by 10 to 60% of itself, and typically moves a centre by 0.1 eV, or by 0.3 for an early metal's d and 0.7 for a metal's p."}, "notes": ["Our DFT code projects the states on free atoms' orbitals, made orthogonal by Löwdin's method, and our own script averages over energy, so counts and shares are approximate.", "A shell's centre is the mean energy of the middle 80% of its filled states, over all its element's atoms, and its marks are the means around their 10% and 90% points. Its count includes its share of the bonds, so a formally empty shell has one too.", "Energies are from the Fermi level, and states are counted down to −12 eV, or −17 for Th 6d, V 3d and B 2p. A shell may have gaps between its marks, so its centre is a mean and needn't be a level. Weight in a distant band can pull a mark far out, and the centre too.", "Densities of states are of both spins, and are converged to about 5%, except beside narrow peaks and in dips. Those at the Fermi level are averaged over about 0.1 eV, so beside a steep edge they take in its tail.", "The rest of the states lies in shells that aren't named, such as most elements' outer s, or in no orbital, as between the atoms. Most metals' empty p shells aren't projected on, so their neighbours' counts and shares take in part of that weight.", "The d shell of Th is wide enough to take in part of the neighbours' states, so its weight in the filled states and at the Fermi level can be too high.", "The f shell of Th is empty in the free atom, so its count is mixed in from other states, and its weight in the filled states and at the Fermi level depends much on the projection.", "These states are calculated without spin–orbit coupling, which would split Th 5f and Th 6d.", "The remaining notes are on the crystal's structure and ground state.", "r²SCAN can give a metal moments that are too large, or that the real one lacks, and can choose the wrong order."], "values": {"filled_shells": {"Th 6d": {"electrons_per_atom": 2.5, "centre_eV": -3.63, "lower_mark_eV": -9.0, "upper_mark_eV": -0.9}, "Th 5f": {"electrons_per_atom": 0.6, "centre_eV": -2.23, "lower_mark_eV": -6.4, "upper_mark_eV": -0.4}, "V 3d": {"electrons_per_atom": 3.8, "centre_eV": -1.76, "lower_mark_eV": -5.3, "upper_mark_eV": -0.4}, "B 2p": {"electrons_per_atom": 2.4, "centre_eV": -3.81, "lower_mark_eV": -8.5, "upper_mark_eV": -1.4}}, "states_at_the_fermi_level_per_eV_per_atom": 0.09, "mean_states_per_eV_per_atom_in_ranges_from_the_fermi_level": {"−1.5 to 0 eV": 0.43, "−0.3 to 0 eV": 0.18, "0 to 0.3 eV": 0.1, "0 to 1.5 eV": 0.24}, "shares_at_the_fermi_level_percent": {"V 3d": 45, "Th 6d": 22, "B 2p": 16, "Th 5f": 12, "the rest": 4}, "states_at_the_fermi_level_per_eV_per_atom_of_its_element": {"Th 6d": 0.12, "Th 5f": 0.066, "V 3d": 0.24, "B 2p": 0.022}}, "structure": {"cell": {"a": 7.465, "b": 9.601, "c": 3.693}, "sites": [["Th", "4i", 0, 0.1976, 0], ["V", "4g", 0.3363, 0, 0], ["B", "4h", 0.1331, 0, 0.5], ["B", "4j", 0, 0.411, 0.5], ["B", "8q", 0.2208, 0.3458, 0.5]], "relaxed_in": "r²SCAN", "starting_structure": "a calculated one from the Materials Project"}, "ground_state": {"method": "r²SCAN", "program": "our DFT code", "energy_above_hull_meV_per_atom": 0, "magnetic_order": "antiferromagnetic"}, "notes_on_the_results": {"notes": ["Within 1.5 eV of the Fermi level the density of states, per eV and atom and averaged over about 0.1 eV, is highest (0.76) at −0.95 eV. Within 1.5 eV of the Fermi level it is lowest (0.072) at −0.05 eV."]}, "run_times": {"this_property": ["Our DFT code, r²SCAN single point with density of states (12 atoms, 360 k-points, 2,178-point k-mesh for the density of states, spin-polarised): 76 s on 16 vCPUs (AMD EPYC)."]}}